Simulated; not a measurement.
{"formula": "Ag3Te2", "space_group": "Ibam", "property": "orbital make-up of the electronic states", "method": {"name": "r²SCAN, with Löwdin's projections of the states", "program": "our DFT code", "known_error": "In our tests on 61 crystals, our DFT code and VASP agreed within 0.05 eV on a centre and 1 point on a share nine times in ten, but another choice of orbitals often changes a share by 10 to 60% of itself, and typically moves a centre by 0.1 eV, or by 0.3 for an early metal's d and 0.7 for a metal's p."}, "notes": ["Our DFT code projects the states on free atoms' orbitals, made orthogonal by Löwdin's method, and our own script averages over energy, so counts and shares are approximate.", "A shell's centre is the mean energy of the middle 80% of its filled states, over all its element's atoms, and its marks are the means around their 10% and 90% points. Its count includes its share of the bonds, so a formally empty shell has one too.", "Energies are from the Fermi level, and states are counted down to −12 eV, or −17 for Te 5s and Te 5p. A shell may have gaps between its marks, so its centre is a mean and needn't be a level. Weight in a distant band can pull a mark far out, and the centre too.", "Densities of states are of both spins, and are converged to about 5%, except beside narrow peaks and in dips. Those at the Fermi level are averaged over about 0.1 eV, so beside a steep edge they take in its tail.", "The rest of the states lies in shells that aren't named, such as most elements' outer s, or in no orbital, as between the atoms. Most metals' empty p shells aren't projected on, so their neighbours' counts and shares take in part of that weight.", "These states are calculated without spin–orbit coupling, which would split Te 5p."], "structure": {"cell": {"a": 6.985, "b": 11.641, "c": 5.927}, "sites": [["Ag", "4a", 0, 0, 0.25], ["Ag", "8j", 0.1836, 0.382, 0], ["Te", "8j", 0.2293, 0.6401, 0]], "relaxed_in": "r²SCAN", "starting_structure": "a calculated one from the Alexandria database"}, "values": {"filled_shells": {"Ag 4d": {"electrons_per_atom": 9.9, "centre_eV": -4.37, "lower_mark_eV": -5.4, "upper_mark_eV": -3.1}, "Te 5s": {"electrons_per_atom": 1.9, "centre_eV": -11.35, "lower_mark_eV": -11.8, "upper_mark_eV": -7.0}, "Te 5p": {"electrons_per_atom": 4.6, "centre_eV": -2.78, "lower_mark_eV": -5.5, "upper_mark_eV": -0.5}}, "states_at_the_fermi_level_per_eV_per_atom": 0.43, "mean_states_per_eV_per_atom_in_ranges_from_the_fermi_level": {"−1.5 to 0 eV": 0.56, "−0.3 to 0 eV": 0.55, "0 to 0.3 eV": 0.34, "0 to 1.5 eV": 0.16}, "shares_at_the_fermi_level_percent": {"Te 5p": 75, "Ag 4d": 18, "Te 5s": 1, "the rest": 5}, "states_at_the_fermi_level_per_eV_per_atom_of_its_element": {"Ag 4d": 0.13, "Te 5s": 0.01, "Te 5p": 0.81}}, "ground_state": {"method": "r²SCAN", "program": "our DFT code", "energy_above_hull_meV_per_atom": 31, "magnetic_order": "none"}, "notes_on_the_results": {"notes": ["Within 1.5 eV of the Fermi level the density of states, per eV and atom and averaged over about 0.1 eV, is highest (0.65) at the lower end of that range. Within 1.5 eV of the Fermi level it is lowest (0.037) at +1.00 eV."]}, "run_times": {"this_property": ["Our DFT code, r²SCAN single point with density of states (10 atoms, 7×7×7 k-mesh, 13×13×13 k-mesh for the density of states): 36 s on 16 vCPUs (AMD EPYC)."]}}